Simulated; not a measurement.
{"formula": "ZrPd8In2", "space_group": "C2/m", "property": "Bader charges", "method": {"name": "r²SCAN, with Bader's analysis of the density", "program": "our DFT code", "known_error": "In our tests on over 100 crystals, our DFT code's and VASP's mean charges of an element differed by 0.01 e in the median, and by about 0.3 e at most, in perchlorates, where our DFT code's match a calculation with all the electrons."}, "notes": ["Sites are numbered by element in the order of the structure's list, and are given only where an element's atoms differ by 0.05 e or more.", "A Bader charge is not an oxidation state: in a salt it's usually smaller, and in an alloy it also counts how the atoms share the space.", "Our own script averages the atoms' charges, and gives any maximum of the density on a bond between two like atoms of a non-metal or metalloid to those atoms.", "Electrons between the atoms, as in an electride, count as an atom's unless the density has a maximum there."], "structure": {"cell": {"a": 14.285, "b": 4.095, "c": 6.407, "beta": 107.53}, "sites": [["Zr", "2a", 0, 0, 0], ["Pd", "4i", 0.0941, 0, 0.4517], ["Pd", "4i", 0.1783, 0, 0.9155], ["Pd", "4i", 0.3617, 0, 0.817], ["Pd", "4i", 0.4606, 0, 0.2742], ["In", "4i", 0.2813, 0, 0.3463]], "relaxed_in": "r²SCAN", "starting_structure": "a calculated one from the Alexandria database"}, "values": {"mean_charges_e": {"Zr": 1.83, "Pd": -0.41, "In": 0.73}, "charges_of_unlike_sites_e": {"Pd1": -0.4, "Pd2": -0.39, "Pd3": -0.48, "Pd4": -0.37}, "mean_basin_volumes_Å3": {"Zr": 12.5, "Pd": 16.9, "In": 15.3}}, "ground_state": {"method": "r²SCAN", "program": "our DFT code", "energy_above_hull_meV_per_atom": 86, "magnetic_order": "none"}, "run_times": {"this_property": ["Our DFT code, r²SCAN single point with Bader charges (11 atoms, 540 k-points): 25 s on 16 vCPUs (Intel Xeon)."]}}